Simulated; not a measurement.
{"formula": "BaCa3Pt", "space_group": "I4mm", "property": "orbital make-up of the electronic states", "method": {"name": "r²SCAN+rVV10, with Löwdin's projections of the states", "program": "our DFT code", "known_error": "In our tests on 61 crystals, our DFT code and VASP agreed within 0.05 eV on a centre and 1 point on a share nine times in ten, but another choice of orbitals often changes a share by 10 to 60% of itself, and typically moves a centre by 0.1 eV, or by 0.3 for an early metal's d and 0.7 for a metal's p."}, "notes": ["Our DFT code projects the states on free atoms' orbitals, made orthogonal by Löwdin's method, and our own script averages over energy, so counts and shares are approximate.", "A shell's centre is the mean energy of the middle 80% of its filled states, over all its element's atoms, and its marks are the means around their 10% and 90% points. Its count includes its share of the bonds, so a formally empty shell has one too.", "Energies are from the Fermi level, and states are counted down to −12 eV, or −17 for Ba 5p. A shell may have gaps between its marks, so its centre is a mean and needn't be a level. Weight in a distant band can pull a mark far out, and the centre too.", "Densities of states are of both spins, and are converged to about 5%, except beside narrow peaks and in dips. Those at the Fermi level are averaged over about 0.1 eV, so beside a steep edge they take in its tail.", "The rest of the states lies in shells that aren't named, such as most elements' outer s, or in no orbital, as between the atoms. Most metals' empty p shells aren't projected on, so their neighbours' counts and shares take in part of that weight.", "The empty d shells of Ba and Ca are projected on for the shares, and not for the counts.", "The d shells of Ba and Ca are wide enough to take in part of the neighbours' states, so their weight at the Fermi level can be too high.", "These states are calculated without spin–orbit coupling, which would split Ba 5p and Pt 5d."], "structure": {"cell": {"a": 5.722, "c": 11.895}, "sites": [["Ba", "2a", 0, 0, 0], ["Ca", "2a", 0, 0, 0.4883], ["Ca", "4b", 0, 0.5, 0.2449], ["Pt", "2a", 0, 0, 0.255]], "relaxed_in": "r²SCAN+rVV10", "starting_structure": "a calculated one from the Alexandria database"}, "values": {"filled_shells": {"Ba 5p": {"electrons_per_atom": 6.0, "centre_eV": -14.21, "lower_mark_eV": -14.3, "upper_mark_eV": -14.2}, "Pt 5d": {"electrons_per_atom": 9.5, "centre_eV": -3.2, "lower_mark_eV": -3.3, "upper_mark_eV": -3.0}}, "states_at_the_fermi_level_per_eV_per_atom": 0.42, "mean_states_per_eV_per_atom_in_ranges_from_the_fermi_level": {"−1.5 to 0 eV": 0.57, "−0.3 to 0 eV": 0.67, "0 to 0.3 eV": 0.64, "0 to 1.5 eV": 1.05}, "shares_at_the_fermi_level_percent": {"Ca 3d": 36, "Ba 5d": 34, "Pt 5d": 2, "the rest": 28}, "states_at_the_fermi_level_per_eV_per_atom_of_its_element": {"Ba 5d": 0.73, "Ca 3d": 0.25, "Pt 5d": 0.034}}, "ground_state": {"method": "r²SCAN+rVV10", "program": "our DFT code", "energy_above_hull_meV_per_atom": 39, "magnetic_order": "none"}, "notes_on_the_results": {"notes": ["Within 1.5 eV of the Fermi level the density of states, per eV and atom and averaged over about 0.1 eV, is highest (1.55) at +1.35 eV. Within 1.5 eV of the Fermi level it is lowest (0.21) at −1.30 eV."]}, "run_times": {"this_property": ["Our DFT code, r²SCAN+rVV10 single point with density of states, 2 runs (5 atoms, 7×7×7 k-mesh, 13×13×13 k-mesh for the density of states): 19 s each on 16 vCPUs (AMD EPYC).", "Of these, the runs added for the analysis of the shells (methods run: r²SCAN+rVV10) used 5.1 vCPU-minutes.", "Of these, the runs added for the analysis of the Fermi level (methods run: r²SCAN+rVV10) used 5.1 vCPU-minutes.", "A calculation may also rest on runs that weren't added for it."]}}